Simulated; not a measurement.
{"formula": "Sc2RuGa", "space_group": "P4/mmm", "property": "Bader charges", "method": {"name": "r²SCAN, with Bader's analysis of the density", "program": "our DFT code", "known_error": "In our tests on over 100 crystals, our DFT code's and VASP's mean charges of an element differed by 0.01 e in the median, and by about 0.3 e at most, in perchlorates, where our DFT code's match a calculation with all the electrons."}, "notes": ["A Bader charge is not an oxidation state: in a salt it's usually smaller, and in an alloy it also counts how the atoms share the space.", "Our own script averages the atoms' charges, and gives any maximum of the density on a bond between two like atoms of a non-metal or metalloid to those atoms.", "Electrons between the atoms, as in an electride, count as an atom's unless the density has a maximum there."], "structure": {"cell": {"a": 3.289, "c": 6.481}, "sites": [["Sc", "2g", 0, 0, 0.2328], ["Ru", "1c", 0.5, 0.5, 0], ["Ga", "1d", 0.5, 0.5, 0.5]], "relaxed_in": "r²SCAN", "starting_structure": "a calculated one from the Open Quantum Materials Database"}, "values": {"mean_charges_e": {"Sc": 1.48, "Ru": -1.78, "Ga": -1.19}, "mean_basin_volumes_Å3": {"Sc": 10.8, "Ru": 24.6, "Ga": 23.8}}, "ground_state": {"method": "r²SCAN", "program": "our DFT code", "energy_above_hull_meV_per_atom": 0, "magnetic_order": "none"}, "run_times": {"this_property": ["Our DFT code, r²SCAN single point with Bader charges (4 atoms, 2,800 k-points): 16 s on 4 vCPUs (AMD EPYC)."]}}